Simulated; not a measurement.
{"formula": "CaMg2Bi2", "space_group": "P-3m1", "property": "point defect", "of": {"defect": "Ca vacancy"}, "method": {"name": "HSE06 supercell at one k-point, with the atoms held where r²SCAN+rVV10 left them after a search in PBEsol, and corrected for its size", "program": "VASP 6.6.1, with our DFT code for the band gap and the permittivities, and pydefect 0.10.1 for the correction", "known_error": "This sort of defect wasn't checked systematically, but donors' levels deeper than 0.1 eV were 0.3 eV from measured ones on average, and anion vacancies' 0.5 eV."}, "notes": ["Charges from +2 to −2 were calculated, in a supercell of 50 atoms whose images lie 11.2 Å apart. There, at one mean-value k-point, away from Γ, VASP relaxed eleven defect structures with PBEsol, and then, with r²SCAN+rVV10, the best at each charge that the defect held. A relaxation stops, often at its first step in the second functional, once it is predicted to gain under 4 meV more in the first or 8 meV in the second, and that gain is counted. One that runs out of steps may have up to 50 meV left. The size correction (after Kumagai and Oba) uses a static permittivity of 16.1 to 18.0 by axis.", "At a charge of 0 or above, the vacancy's holes can bond the anions around it in many ways. So further starting structures brought those anions together, or moved one towards the empty site. The most promising new structures, if any, were also relaxed in r²SCAN+rVV10, and count where it finds them clearly lower. A still lower one isn't ruled out.", "A shallow level's depth isn't the hybrid's own, since the model takes its mass and permittivity from the study in r²SCAN.", "The remaining notes are on the crystal's structure and ground state.", "The ground state's two gaps alone don't show whether spin–orbit coupling has inverted the bands.", "Without spin–orbit coupling, the gap in r²SCAN+rVV10 of a compound of Pb, Bi or Po can be far wider than the real one, as it is in PbTe and Bi₂Te₃.", "With spin–orbit coupling a gap in r²SCAN+rVV10 is usually too narrow, unless the bands are inverted, so it needn't be nearer the real one than the gap without."], "caution": "Some of these results are doubtful; see the notes after them.", "values": {"host_band_gap_eV": 1.12, "stable_charges": [0, -1, -2], "transition_levels": [{"charges": "0/-1", "above_valence_band_eV": 0.01, "below_conduction_band_eV": 1.1, "kind": "shallow acceptor"}, {"charges": "-1/-2", "above_valence_band_eV": 0.06, "below_conduction_band_eV": 1.06, "kind": "shallow acceptor"}]}, "structure": {"cell": {"a": 4.735, "c": 7.652}, "sites": [["Ca", "1a", 0, 0, 0], ["Mg", "2d", "1/3", "2/3", 0.3715], ["Bi", "2d", "1/3", "2/3", 0.7591]], "relaxed_in": "r²SCAN+rVV10", "starting_structure": "a measured one from the Crystallography Open Database"}, "ground_state": {"method": "r²SCAN+rVV10", "program": "our DFT code", "energy_above_hull_meV_per_atom": 0, "magnetic_order": "none"}, "notes_on_the_results": {"notes": ["VASP then ran HSE06 on two of the defect's structures and on the perfect cell, with the atoms held. Those are the states that were stable in r²SCAN or might become so, and the hybrid hasn't tested any other charge. The valence-band top is the perfect cell's highest level, moved by r²SCAN's step from its k-point to the true top, and the gap of 1.1 eV is HSE06's by our DFT code. These values leave out spin–orbit coupling, which narrows the ground state's gap by 0.58 eV.", "As the Fermi level rises through the gap, the defect's charge goes from 0 to −1, then −2. (0/−1) is shallow: no deeper state of its hole was found, and a hydrogen-like model with a calculated band mass of 0.29 free-electron masses binds it by roughly 0.014 eV. (−1/−2) is shallow: no deeper state of its hole was found, and a hydrogen-like model with a calculated band mass of 0.29 free-electron masses binds it by roughly 0.058 eV. No positive state was found to be stable in the gap.", "Counting from the valence-band top, the study from r²SCAN+rVV10's energies, in the same gap, has (0/−1) shallow, about 0.014 eV from the valence-band top by a hydrogen-like model; (−1/−2) shallow, about 0.058 eV from the valence-band top by a hydrogen-like model.", "At a charge of −2, its 6 nearest Bi (at first 3.30 Å away) move about 0.05 Å inwards, and its 6 nearest Mg (at first 3.94 Å away) move about 0.05 Å inwards.", "In HSE06 some of the charge is in a band at a charge of −1, so that state is left out.", "These further numbers aren't settled. A state at a charge of −1 isn't counted, since some of the charge is in a band. If it is counted, then by HSE06's own states, at −1 and −2, (−1/−2) lies 0.13 eV above the valence-band top. The energy of so spread a hole depends on the cell. At its one k-point, the perfect crystal's highest filled level lies 0.26 eV below the valence-band top, and the hole gains up to 0.09 eV by exchange with itself."]}, "run_times": {"this_property": ["Our DFT code, r²SCAN single point, 2 runs (5 atoms): 6 s (75 k-points) and 9 s (288 k-points) on 4 vCPUs (Intel Xeon).", "Our DFT code, r²SCAN single point with band energies, 3 runs (5 atoms): from 6 s (75 k-points, bands at 25 k-points) to 10 s (75 k-points, bands at 68 k-points) on 4 vCPUs, summing to 22 s.", "Our DFT code, HSE06 single point (5 atoms, 144 k-points): 21 s on 16 vCPUs (AMD EPYC).", "Our DFT code, r²SCAN DFPT Γ-point phonons, permittivity and Born charges with their ground state (5 atoms, 196 k-points, further k-points of its own for the field's response): 39 s on 16 vCPUs (AMD EPYC).", "pydefect, finite-size charge corrections, 10 runs: 2 to 4 s each on 4 vCPUs, summing to 30 s.", "Its runs, timed or not, include those on the perfect crystal, and the semilocal search for the defect's structures."]}}